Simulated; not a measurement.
{"formula": "KIn2I3", "space_group": "I4/mmm", "property": "electric field gradients and quadrupole couplings", "method": {"name": "r²SCAN+rVV10", "program": "dft", "known_error": "In our tests on 74 crystals, 83 quadrupole couplings of various elements lay typically 10% from the measured ones, and within 25% four times in five, though small ones can be far off."}, "notes": ["The gradients are for atoms at rest. Vzz is the tensor's principal value of largest size. A coupling is the size of eQVzz/h, for the isotope's tabulated quadrupole moment Q (Stone, IAEA, INDC(NDS)-0833, 2021). A site's number counts its element's sites in the structure's order.", "Spin–orbit coupling is left out, which can move the gradients at and beside In and I. In our tests it moved some heavy elements' by next to nothing, and Bi's in Bi₂Se₃ by over half.", "The remaining notes are on the crystal's structure and ground state.", "The gap of a halide in r²SCAN+rVV10 is typically 25 to 35% too narrow, by our tests."], "values": {"sites": {"K": {"Vzz_1e21_V_per_m2": 0.111, "asymmetry": 0.0, "isotope": "39K", "quadrupole_coupling_size_MHz": 0.162, "highest_NQR_line_MHz": 0.081}, "In": {"Vzz_1e21_V_per_m2": 0.56, "asymmetry": 0.0, "isotope": "115In", "quadrupole_coupling_size_MHz": 10.5, "highest_NQR_line_MHz": 1.75}, "I1": {"Vzz_1e21_V_per_m2": 11.0, "asymmetry": 0.0, "Vzz_axis": "along c (towards a neighbouring In)", "isotope": "127I", "quadrupole_coupling_size_MHz": 182, "highest_NQR_line_MHz": 54.7}, "I2": {"Vzz_1e21_V_per_m2": -5.92, "asymmetry": 0.0, "Vzz_axis": "along c (along its bonds to In and K)", "isotope": "127I", "quadrupole_coupling_size_MHz": 98.4, "highest_NQR_line_MHz": 29.5}}}, "structure": {"cell": {"a": 4.893, "c": 20.828}, "sites": [["K", "2a", 0, 0, 0], ["In", "4e", 0, 0, 0.3335], ["I", "2b", 0, 0, 0.5], ["I", "4e", 0, 0, 0.167]], "relaxed_in": "r²SCAN+rVV10", "starting_structure": "a calculated one from the Alexandria database"}, "ground_state": {"method": "r²SCAN+rVV10", "program": "dft", "energy_above_hull_meV_per_atom": 44, "magnetic_order": "none"}, "notes_on_the_results": {"notes": ["By Löwdin's projections, I1's p orbital along the axis of Vzz holds 1.74 electrons, and the two across it 1.91 each on average; I2's p orbital along the axis of Vzz holds 1.82 electrons, and the two across it 1.74 each on average. These counts move charge from anions to cations, so they compare only between sites with like neighbours, and to about 0.03 electron. In our tests an imbalance of under 0.2 electron followed the gradient poorly."]}, "run_times": {"this_property": ["r²SCAN+rVV10 single point with electric field gradients (6 atoms, 243 k-points): 20 s on 4 vCPUs (Intel Xeon).", "r²SCAN+rVV10 single point (6 atoms, 243 k-points): 26 s on 4 vCPUs (Intel Xeon).", "Together these used 3.1 vCPU-minutes."]}}